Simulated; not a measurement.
{"material": "amorphous Hf₀.₅La₀.₅O₁.₂₇N₀.₃₂ on InSb", "family": "amorphous insulators on silicon, germanium and other cubic channels", "design": {"channel": "InSb", "host": "La", "guest": "Hf", "share": 0.5, "nitrogen": 0.2}, "what": "one cell of amorphous Hf₀.₅La₀.₅O₁.₂₇N₀.₃₂", "formula": "Hf19La19N13O47", "method": "Quenched from the melt with the learned potential PET-MAD, which also gave the vibrations, and relaxed with its cell in r²SCAN (our DFT code). The gap with vibrations is from one snapshot, so its difference from the gap at rest is noisy. A gap is at Γ. It passes over one filled level for every 20 anions, and up to as many empty ones that are spread over fewer than ten atoms. The optical permittivity is from r²SCAN in VASP.", "check_against_measurements": {"summary": "This method failed its check, against internal photoemission from one group on 12 channels and photoemission from seven groups on silicon. Between channels, a change in the insulator's conduction edge over the channel's valence edge was 0.68 eV off (root mean square), where 0.5 was allowed and predicting no change gives 0.70. A change of insulator was 0.69 eV off for electrons, against 0.64, and 0.87 for holes, against 0.92. Without silica, both were about twice as far off as predicting no change. Against internal photoemission, the conduction edges of insulators other than silica lay 0.5 eV too low on silicon, on average, and 0.5 eV too high on germanium. Barriers for holes were 0.7 eV too high on average, and Al₂O₃'s and HfO₂'s on silicon 0.9 to 2.3 eV too high. Nine of the alloy channels weren't compared, SiGe among them. The channel's gap, which the barrier for electrons subtracts, is unchecked, as are the density, the permittivity and the bonds.", "properties": {}}, "caveats": ["By our own rule, a cell is partly crystallised if its cations' strongest Bragg peak is over half a perfect crystal's. Glassy ones have 0.15 to 0.4 of it, and some lie between.", "The hybrid's gaps of these glasses can miss those of real films by about 2 eV either way. Silica's is 9.9 eV against a measured 8.9 (Afanas'ev and Stesmans, 2000)."], "quench_ps": 14.1, "partly_crystallised": false, "density_g_cm3": 7.168, "optical_permittivity_zz": 4.376, "gap_ev": {"r2scan": 3.282, "hse06": 4.062, "dielectric_dependent_pbe0": 4.635, "dielectric_dependent_pbe0_with_vibrations": 4.474}, "cations": {"Hf": {"anions_around": 5.684, "median_bond_angstrom": 2.101}, "La": {"anions_around": 6.263, "median_bond_angstrom": 2.484}}, "largest_force_left_ev_angstrom": 0.033, "structure_from_learned_potential": {"lattice_angstrom": [[11.707, 0.0, 0.0], [0.0, 11.707, 0.0], [0.0, 0.0, 11.707]], "sites_fractional": [["Hf", 0.9685, 0.0891, 0.389], ["Hf", 0.8789, 0.6266, 0.4861], ["Hf", 0.0861, 0.6377, 0.3307], ["La", 0.6826, 0.9271, 0.4963], ["La", 0.3123, 0.43, 0.808], ["O", 0.089, 0.7542, 0.1714], ["N", 0.0258, 0.5292, 0.4543], ["Hf", 0.8278, 0.7739, 0.701], ["O", 0.5269, 0.7955, 0.2385], ["O", 0.2844, 0.5008, 0.0001], ["N", 0.7728, 0.2493, 0.1478], ["N", 0.0997, 0.0724, 0.7459], ["O", 0.5854, 0.0627, 0.3592], ["Hf", 0.9116, 0.8569, 0.2391], ["O", 0.5436, 0.5327, 0.2862], ["O", 0.1144, 0.1513, 0.0934], ["O", 0.7654, 0.2954, 0.4351], ["O", 0.7531, 0.7327, 0.5428], ["La", 0.4613, 0.8052, 0.0468], ["N", 0.059, 0.6164, 0.9624], ["La", 0.4667, 0.4796, 0.1077], ["O", 0.3278, 0.0155, 0.6065], ["Hf", 0.0801, 0.781, 0.8993], ["O", 0.3394, 0.7226, 0.6681], ["La", 0.4394, 0.1538, 0.9877], ["O", 0.8176, 0.5087, 0.1827], ["La", 0.1718, 0.3464, 0.0837], ["La", 0.5982, 0.4308, 0.459], ["O", 0.4694, 0.0504, 0.8055], ["O", 0.5006, 0.581, 0.5203], ["O", 0.6089, 0.6629, 0.0549], ["O", 0.6732, 0.8615, 0.6944], ["N", 0.8549, 0.7641, 0.0927], ["La", 0.3156, 0.9057, 0.7707], ["N", 0.8779, 0.0154, 0.1366], ["La", 0.9482, 0.503, 0.8218], ["La", 0.695, 0.6737, 0.2539], ["O", 0.1346, 0.7924, 0.744], ["O", 0.4954, 0.8505, 0.4537], ["O", 0.2086, 0.7146, 0.4297], ["Hf", 0.6013, 0.3882, 0.8151], ["O", 0.9334, 0.8789, 0.6153], ["O", 0.3067, 0.3066, 0.6443], ["O", 0.6131, 0.4044, 0.9994], ["Hf", 0.7412, 0.7108, 0.9578], ["Hf", 0.2064, 0.6352, 0.0793], ["La", 0.1716, 0.9516, 0.1513], ["Hf", 0.936, 0.1854, 0.1182], ["O", 0.9379, 0.1358, 0.945], ["N", 0.8864, 0.2142, 0.6878], ["Hf", 0.7483, 0.2127, 0.582], ["O", 0.2803, 0.0355, 0.9541], ["O", 0.0692, 0.1064, 0.5195], ["O", 0.8334, 0.0066, 0.7998], ["O", 0.6453, 0.0816, 0.6413], ["O", 0.464, 0.291, 0.8357], ["La", 0.5335, 0.6895, 0.6862], ["La", 0.4532, 0.169, 0.6512], ["La", 0.1236, 0.2605, 0.6593], ["N", 0.3008, 0.9509, 0.3065], ["O", 0.3709, 0.3022, 0.102], ["O", 0.7013, 0.8874, 0.9543], ["O", 0.2471, 0.7775, 0.9805], ["O", 0.9324, 0.6345, 0.6614], ["Hf", 0.1263, 0.1013, 0.9137], ["La", 0.1585, 0.6409, 0.6211], ["Hf", 0.4701, 0.9459, 0.3067], ["La", 0.6852, 0.0664, 0.1839], ["O", 0.7575, 0.8866, 0.3039], ["N", 0.1007, 0.5288, 0.1926], ["O", 0.8381, 0.0692, 0.4997], ["O", 0.7611, 0.5292, 0.4177], ["N", 0.6299, 0.3274, 0.6505], ["N", 0.9189, 0.6993, 0.3289], ["O", 0.6648, 0.1244, 0.9081], ["O", 0.7836, 0.3573, 0.8699], ["O", 0.3544, 0.6542, 0.1667], ["Hf", 0.6244, 0.9722, 0.815], ["Hf", 0.95, 0.6135, 0.1043], ["Hf", 0.7792, 0.3942, 0.0529], ["La", 0.4104, 0.681, 0.3739], ["N", 0.0552, 0.9365, 0.9693], ["O", 0.1811, 0.2717, 0.884], ["O", 0.4996, 0.52, 0.7968], ["O", 0.4975, 0.0002, 0.1281], ["N", 0.0391, 0.951, 0.3242], ["O", 0.9918, 0.2216, 0.2839], ["Hf", 0.9527, 0.0397, 0.664], ["Hf", 0.8122, 0.187, 0.8454], ["O", 0.8995, 0.7888, 0.8644], ["Hf", 0.8826, 0.9458, 0.9707], ["O", 0.7229, 0.657, 0.794], ["La", 0.901, 0.396, 0.3309], ["La", 0.2057, 0.9329, 0.472], ["O", 0.9582, 0.3531, 0.0467], ["O", 0.1257, 0.4696, 0.7282], ["O", 0.5011, 0.8368, 0.8484], ["O", 0.8346, 0.5597, 0.9767]]}, "structure_after_r2scan": {"lattice_angstrom": [[11.703, -0.191, -0.046], [-0.191, 11.756, 0.027], [-0.046, 0.027, 11.73]], "sites_fractional": [["Hf", 0.9687, 0.0877, 0.3926], ["Hf", 0.8793, 0.6277, 0.4817], ["Hf", 0.0875, 0.6423, 0.3272], ["La", 0.6778, 0.9237, 0.4962], ["La", 0.317, 0.4454, 0.7989], ["O", 0.0895, 0.7588, 0.171], ["N", 0.0244, 0.5327, 0.4503], ["Hf", 0.825, 0.7708, 0.6963], ["O", 0.5321, 0.798, 0.2417], ["O", 0.2836, 0.5106, 0.9966], ["N", 0.778, 0.2445, 0.1537], ["N", 0.1002, 0.0752, 0.7497], ["O", 0.5845, 0.06, 0.362], ["Hf", 0.9155, 0.8594, 0.2383], ["O", 0.5395, 0.5309, 0.2822], ["O", 0.1152, 0.1556, 0.0966], ["O", 0.76, 0.2979, 0.4378], ["O", 0.7587, 0.7365, 0.5344], ["La", 0.4693, 0.8084, 0.0459], ["N", 0.0567, 0.6229, 0.9583], ["La", 0.4694, 0.4865, 0.0968], ["O", 0.3262, 0.0149, 0.6131], ["Hf", 0.0802, 0.7849, 0.8908], ["O", 0.3297, 0.6158, 0.6947], ["La", 0.4479, 0.164, 0.9921], ["O", 0.8182, 0.5058, 0.1819], ["La", 0.1734, 0.3526, 0.0785], ["La", 0.5973, 0.4311, 0.459], ["O", 0.4712, 0.0547, 0.812], ["O", 0.5149, 0.5894, 0.517], ["O", 0.6088, 0.6619, 0.0531], ["O", 0.6712, 0.8563, 0.6923], ["N", 0.8545, 0.7649, 0.0898], ["La", 0.309, 0.9287, 0.7882], ["N", 0.8787, 0.0145, 0.1347], ["La", 0.9433, 0.5003, 0.8209], ["La", 0.6977, 0.6724, 0.2529], ["O", 0.1511, 0.7936, 0.7398], ["O", 0.4819, 0.8502, 0.4531], ["O", 0.2133, 0.7141, 0.4311], ["Hf", 0.6059, 0.3831, 0.82], ["O", 0.936, 0.881, 0.6197], ["O", 0.3082, 0.3099, 0.6422], ["O", 0.6126, 0.3852, 0.0052], ["Hf", 0.7425, 0.708, 0.9548], ["Hf", 0.2071, 0.6425, 0.075], ["La", 0.1761, 0.9568, 0.1481], ["Hf", 0.9399, 0.184, 0.1219], ["O", 0.9382, 0.1359, 0.9474], ["N", 0.8851, 0.2148, 0.6872], ["Hf", 0.7454, 0.211, 0.5826], ["O", 0.2792, 0.0506, 0.9549], ["O", 0.0689, 0.1066, 0.5232], ["O", 0.8315, 0.0078, 0.8003], ["O", 0.6423, 0.0779, 0.6455], ["O", 0.4636, 0.2904, 0.8332], ["La", 0.5259, 0.6791, 0.6964], ["La", 0.4518, 0.1751, 0.6563], ["La", 0.1238, 0.2645, 0.6618], ["N", 0.3001, 0.9606, 0.3057], ["O", 0.3705, 0.3096, 0.0989], ["O", 0.6963, 0.881, 0.9486], ["O", 0.2453, 0.7889, 0.9798], ["O", 0.9293, 0.6338, 0.6595], ["Hf", 0.1225, 0.111, 0.9158], ["La", 0.1507, 0.6296, 0.6186], ["Hf", 0.4673, 0.9468, 0.3061], ["La", 0.6896, 0.0607, 0.1887], ["O", 0.7636, 0.8863, 0.3069], ["N", 0.1005, 0.5355, 0.1883], ["O", 0.8344, 0.0687, 0.499], ["O", 0.7615, 0.5294, 0.413], ["N", 0.6302, 0.3257, 0.6517], ["N", 0.9206, 0.7005, 0.3255], ["O", 0.667, 0.1207, 0.909], ["O", 0.7844, 0.3532, 0.8723], ["O", 0.3568, 0.6627, 0.1607], ["Hf", 0.6226, 0.9712, 0.8096], ["Hf", 0.9504, 0.6168, 0.1012], ["Hf", 0.7811, 0.3875, 0.0561], ["La", 0.4137, 0.6773, 0.3702], ["N", 0.0545, 0.9375, 0.9661], ["O", 0.1715, 0.2781, 0.8841], ["O", 0.5155, 0.5188, 0.8164], ["O", 0.4973, 0.9992, 0.1273], ["N", 0.0417, 0.9549, 0.326], ["O", 0.9916, 0.2216, 0.2898], ["Hf", 0.954, 0.0411, 0.6654], ["Hf", 0.8142, 0.1845, 0.846], ["O", 0.899, 0.79, 0.8598], ["Hf", 0.8829, 0.9444, 0.9693], ["O", 0.7205, 0.655, 0.7905], ["La", 0.8989, 0.3945, 0.3295], ["La", 0.2073, 0.9336, 0.4716], ["O", 0.9575, 0.3516, 0.046], ["O", 0.1125, 0.462, 0.7252], ["O", 0.4902, 0.8365, 0.8387], ["O", 0.8309, 0.558, 0.9764]]}, "run_times": ["r²SCAN and HSE06 on the channel's crystal in our DFT code (8 atoms): 59 s on 16 vCPUs (AMD EPYC).", "melt, quench and vibrations of the glass with PET-MAD, 6 runs (98 atoms): 749 to 2,158 s each on 4 vCPUs (AMD EPYC, Intel Xeon).", "r²SCAN relaxation of the glass in our DFT code, 6 runs (98 atoms): 384 to 1,051 s each on 16 vCPUs (AMD EPYC, Intel Xeon).", "levels of the glass in our DFT code, once with HSE06 and twice with dielectric-dependent PBE0, 6 runs (98 atoms): 467 to 2,624 s each on 16 vCPUs (AMD EPYC, Intel Xeon).", "melt and quench of the insulator on the channel with PET-MAD, 10 runs (270 atoms): 1,353 to 10,587 s each on 16 vCPUs (AMD EPYC).", "r²SCAN relaxation of the stack in our DFT code, 10 runs (270 atoms): 791 to 1,248 s each on 16 vCPUs (AMD EPYC, Intel Xeon)."]}